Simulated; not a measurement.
{"formula": "Y2WO6", "space_group": "P2/c", "property": "lattice thermal conductivity", "of": {"temperature_K": 300}, "method": {"name": "the phonons' Boltzmann equation with three-phonon, four-phonon and isotope scattering, and wave-like tunnelling between branches, on forces from r²SCAN", "program": "The DFT code, phono3py 4.13 and FourPhonon 1.3, with our own scripts for the force constants", "known_error": "In our test of r²SCAN near 300 K on 44 crystals that are bonded in three dimensions, it lay typically 13% above single crystals' measured values and 50% above polycrystals', and one in ten was off by a factor of 2."}, "notes": ["The crystal is taken as perfectly ordered, and any mixing of its elements on one kind of site, as in a solid solution, would usually lower the conductivity, and greatly if their masses differ widely.", "The conductivity is a mean over directions, for the perfect lattice as it is at 0 K, whether or not that survives to this temperature.", "The force constants were fitted to the forces in 70 randomly displaced supercells, with Born charges found by perturbation theory with r²SCAN.", "The strongest bonds set the cubic forces' share, which says little of a loosely held atom.", "The carriers' medians are weighted by the heat that each mode carries, and that of the free path needn't be the product of the other two. These medians follow whichever modes still carry the heat, so more scattering can raise them.", "Branches are counted from the lowest at each wavevector.", "The phonons' mesh has 135 wavevectors, and a listed mode's share of the heat is that of all its equivalent wavevectors together. The modes nearest Γ also stand for the longer waves that the mesh misses, so their shares, and those of the lowest frequencies, depend on the mesh.", "Tunnelling between branches is in the conductivity, and is left out of the shares of the heat and of the medians.", "The grains' walls are taken to scatter every phonon. The values by axis within one grain have the bulk crystal's tunnelling.", "An element's sites are numbered in the order in which the structure lists them.", "Wavevectors q are in the reciprocal axes of the conventional cell.", "The values leave out spin–orbit coupling.", "The remaining notes are on the crystal's structure and ground state.", "In a wide-gap oxide of Ti, V, Nb, Ta, Mo or W, the gap in r²SCAN is typically 0 to 15% below the measured edge of absorption, by our tests."], "values": {"conductivity_W_per_m_K": 4.7, "conductivity_by_axis_W_per_m_K": {"a": 4.4, "b": 5.7, "c": 4.2}, "principal_conductivities_W_per_m_K": [4.1, 4.4, 5.7], "isotopically_pure_conductivity_W_per_m_K": 4.7, "conductivity_in_100_nm_grains_W_per_m_K": 3.2, "conductivity_by_axis_within_one_100_nm_grain_W_per_m_K": {"a": 3.0, "b": 3.6, "c": 2.9}, "frequency_below_which_heat_is_carried_in_100_nm_grains_cm-1": {"50%": 71, "90%": 210}, "percent_of_heat_by_the_lowest_three_branches_in_100_nm_grains": 56, "lattice_thermal_diffusivity_mm2_per_s": 1.9, "isochoric_heat_capacity_MJ_per_m3_K": 2.53, "heat_carriers": {"median_free_path_nm": 42, "median_speed_km_per_s": 3.1, "median_lifetime_ps": 12, "percent_of_heat_capacity_that_carries_half_the_heat": 0.47}, "frequency_below_which_heat_is_carried_cm-1": {"50%": 55, "90%": 148}, "percent_of_heat_by_frequency_cm-1": {"0 to 50": 44, "50 to 100": 37, "100 to 150": 9, "150 to 200": 3, "200 to 250": 1, "250 to 300": 1, "over 300": 4}, "percent_of_heat_by_branch": {"1": 20, "2": 30, "3": 19, "4": 4, "5": 6, "6": 2, "7 to 108": 19}, "modes_that_carry_the_most_heat": [{"branch": 3, "at": "q = (0, 1/9, 0)", "equivalent_wavevectors": 2, "frequency_cm-1": 46, "speed_km_per_s": 6.5, "lifetime_ps": 47, "percent_of_heat": 8.5}, {"branch": 2, "at": "q = (1/5, 1/9, 0)", "equivalent_wavevectors": 4, "frequency_cm-1": 40, "speed_km_per_s": 3.4, "lifetime_ps": 36, "percent_of_heat": 4.1}, {"branch": 1, "at": "q = (0, 0, 1/3)", "equivalent_wavevectors": 2, "frequency_cm-1": 34, "speed_km_per_s": 3.3, "lifetime_ps": 43, "percent_of_heat": 3.5}, {"branch": 2, "at": "q = (0, 1/9, 0)", "equivalent_wavevectors": 2, "frequency_cm-1": 24, "speed_km_per_s": 3.5, "lifetime_ps": 65, "percent_of_heat": 3.4}, {"branch": 2, "at": "q = (1/5, 1/9, −1/3)", "equivalent_wavevectors": 4, "frequency_cm-1": 47, "speed_km_per_s": 3.1, "lifetime_ps": 30, "percent_of_heat": 3.2}, {"branch": 3, "at": "q = (1/5, 0, 0)", "equivalent_wavevectors": 2, "frequency_cm-1": 53, "speed_km_per_s": 5.4, "lifetime_ps": 17, "percent_of_heat": 3.2}, {"branch": 2, "at": "q = (1/5, 0, 0)", "equivalent_wavevectors": 2, "frequency_cm-1": 29, "speed_km_per_s": 3.3, "lifetime_ps": 45, "percent_of_heat": 3.0}, {"branch": 1, "at": "q = (1/5, 1/9, 0)", "equivalent_wavevectors": 4, "frequency_cm-1": 37, "speed_km_per_s": 3.2, "lifetime_ps": 27, "percent_of_heat": 2.7}], "heat_capacity_weighted_anharmonic_linewidth_percent_of_frequency": 1.9, "cubic_forces_at_classical_thermal_displacements_percent_of_harmonic": 13, "four_phonon_percent_of_heat_carrying_phonons_scattering": 3, "tunnelling_percent_of_conductivity": 11}, "structure": {"cell": {"a": 7.621, "b": 5.339, "c": 11.363, "beta": 104.45}, "sites": [["Y", "2e", 0, 0.182, 0.25], ["Y", "2f", 0.5, 0.2374, 0.25], ["Y", "4g", 0.2985, 0.3113, 0.9222], ["W", "4g", 0.221, 0.2469, 0.613], ["O", "4g", 0.0094, 0.1418, 0.8883], ["O", "4g", 0.1346, 0.3482, 0.4525], ["O", "4g", 0.2103, 0.4872, 0.2281], ["O", "4g", 0.2849, 0.037, 0.7712], ["O", "4g", 0.3516, 0.0208, 0.0702], ["O", "4g", 0.437, 0.4627, 0.6036]], "relaxed_in": "r²SCAN", "starting_structure": "a calculated one from the Materials Project"}, "ground_state": {"method": "r²SCAN", "program": "dft", "energy_above_hull_meV_per_atom": 0, "magnetic_order": "none"}, "notes_on_the_results": {"notes": ["The direction of the lowest principal value lies 18° from the normal to a and b.", "The conductivity would be 3% higher without four-phonon scattering, and unchanged in the relaxation-time approximation.", "Our own correction for the longest sound waves, which phono3py's mesh samples poorly, gives 17% of the conductivity.", "Tunnelling isn't calculated again for the mean values without four-phonon scattering, with one isotope of each element and in grains, but is held at 0.53 W/(m K).", "By the fitted force constants, the lowest optical mode at Γ is 78 cm⁻¹, moving the atoms mostly along a, with 49% of its kinetic energy on W, 38% on Y (17% on Y2 and 11% on Y3) and 13% on O; and the lowest mode of the waves that double the cell, at q = (0, 0, 1/2), is 50 cm⁻¹, moving the atoms mostly along a, with 43% of its kinetic energy on W, 39% on Y (18% on Y3 and 11% on Y2) and 18% on O.", "A separate calculation of its harmonic spectrum, by frozen waves, found no imaginary mode at its own wavevectors."]}, "run_times": {"this_property": ["Drawing of randomly displaced supercells: 3 s on 4 vCPUs (AMD EPYC).", "r²SCAN single point, 74 runs: from 8 s (108 atoms, 2 k-points) to 74 s (180 atoms, 6 k-points) on 16 vCPUs, summing to 30 min.", "r²SCAN DFPT permittivity and Born charges with their ground state (36 atoms, 18 k-points, further k-points of its own for the field's response): 28 s on 16 vCPUs (AMD EPYC).", "phono3py and FourPhonon, phonon Boltzmann transport with three-phonon scattering and randomly sampled four-phonon processes, after a fit of force constants to given forces (36 atoms, 135 three-phonon q-points): 12 min on 16 vCPUs (AMD EPYC).", "Together these used 11 vCPU-hours."]}}